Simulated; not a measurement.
{"formula": "Ba3V2S7", "space_group": "P6_3", "property": "magnetocrystalline anisotropy and orbital moments", "method": {"name": "r²SCAN with spin–orbit coupling, in the projected form, by second variation, without the spins' canting", "program": "dft", "known_error": "Our tests hardly cover such a crystal, and so don't give its error. r²SCAN has no unique form for spins that can tilt. On 60 random magnets with small cells, in the DFT code but with older PAW data and coarser k-meshes, the spin–orbit part in its multicollinear form, which we trust less, differed from the projected form's by a median of 21%, and had the other sign for 6."}, "notes": ["These values belong to the calculated collinear order, which may well not be the real one, and another order would have others.", "The anisotropy is for 0 K, and includes the dipolar energy. We haven't tested the orbital moments against measurements.", "An element's sites are numbered as they come in the structure.", "The remaining notes are on the crystal's structure and ground state.", "r²SCAN+rVV10 can choose the wrong magnetic order, or give one to a crystal that really has none."], "caution": "Some of these results are doubtful; see the notes after them.", "structure": {"cell": {"a": 11.106, "c": 5.941}, "sites": [["Ba", "6c", 0.1264, 0.3655, 0], ["V", "2a", 0, 0, 0.239], ["V", "2b", "1/3", "2/3", 0.5666], ["S", "2b", "1/3", "2/3", 0.209], ["S", "6c", 0.0685, 0.2021, 0.4884], ["S", "6c", 0.1262, 0.5967, 0.6871]], "relaxed_in": "r²SCAN+rVV10", "starting_structure": "a guess, made by putting other elements into another crystal's structure, and relaxing or resizing it with learned potentials"}, "values": {"anisotropy_constant_MJ_per_m3": 0.03, "anisotropy_energy_meV_per_magnetic_atom": 0.06, "easy_axis": "c", "hard_axis": "[1 0.70 0]", "direction_is_clear_of_the_known_error": null, "spin_magnetisation_T": 0.07, "orbital_moments_μB": {"spins along c": {"V1": -0.029}, "spins along [−0.30 1 0]": {"V1": -0.024}}}, "ground_state": {"method": "r²SCAN+rVV10", "program": "dft", "energy_above_hull_meV_per_atom": 0, "magnetic_order": "ferromagnetic", "kind_of_order_is_decided_in_this_method": false}, "notes_on_the_results": {"notes": ["These values may be far off, even in sign, since it is an insulator whose V has 2 of one spin's d orbitals, and none of the other's, over 80% full.", "Spin–orbit coupling is added to the collinear state by second variation. In r²SCAN the spin moments within atomic spheres are V1 1.73, S2 −0.03 μB. Without spin–orbit coupling, and on a rough k-mesh, the gap is about 0.3 eV.", "The easiest direction comes out as c. Spins along [−0.30 1 0] cost 0.060 meV per magnetic atom more, and along [1 0.70 0], the hardest, 0.098. The barrier between the first two is K = 0.0304 MJ/m³, to within about 0.0003 from the k-points and their smearing. In our tests on insulators semilocal functionals have missed by as much as this K, so which direction is easiest is in some doubt. The order has less symmetry than the crystal, and these directions are for one of its domains.", "In meV per magnetic atom, the energy along [−0.30 1 0] less that along c is made of +0.0347 from spin–orbit coupling in second variation and +0.0255 from the dipolar fields between the atoms (without a sample's shape). Half the change in each element's spin–orbit energy is Ba −0.0191, V +0.0523, S +0.0023. That splits what two elements cause together equally between them, and would add up to the first part if second order were exact.", "Orbital moments are means over a site's atoms, projected on orthogonalised (Löwdin) atomic orbitals, in second variation, and positive where parallel to the atom's spin.", "The anisotropy field 2|K|/M would be 1.04 T and the hardness 2.66, but no field, magnetic hardness or energy product is given as a value where μ₀M is under 0.2 T.", "The dipolar part is summed over the spin density of the run without spin–orbit coupling. It leaves out each atom's field on itself, taking an atom to be all the points that lie nearest to it. With touching spheres as the atoms, it would be +0.0238 meV per magnetic atom, in place of +0.0255.", "In its projected form, r²SCAN sees the spin density only along the direction that is being tested, so a tilt of the spins away from that direction has no exchange field. Symmetry lets the spins cant when they lie along some of these directions. The projected form leaves out the energy of that canting, which can exceed the whole anisotropy, and reverse its sign. Second variation in the multicollinear form, which includes canting but can also give an ion a false anisotropy, above all one of spin ½, would make the whole energy along [−0.30 1 0] less that along c +0.086 meV per magnetic atom, in place of +0.060.", "The finest k-mesh has 240 points, with a smearing of 0.05 eV. The directions are compared by their free energies at that smearing. The PAW data and the cutoff, of 429 eV, are the defaults of the DFT code.", "The remaining notes are on the crystal's structure and ground state.", "The magnetic order is undecided, since the lowest states are too close to rank with confidence.", "A distortion to a lower symmetry shifts atoms by up to 0.02 Å, which is averaged out in the structure that is given.", "Calculated moments can open a gap as narrow as this crystal's in one that is really a metal, as r²SCAN's do in TaSe₂, though a real gap may also be wider."]}, "run_times": {"this_property": ["r²SCAN single point (24 atoms, 30 k-points, spin-polarised): 66 s on 8 vCPUs (Intel Xeon).", "NumPy and SciPy, dipolar sum over the spin density: 26 s on 8 vCPUs (Intel Xeon).", "r²SCAN single point with force-theorem magnetic anisotropy, continued from the converged state, 3 runs (24 atoms, 30 k-points, spin-polarised): from 3.0 min to 11 min (240-point k-mesh for the non-self-consistent bands) on 8 vCPUs (Intel Xeon), summing to 24 min.", "Together these used 3.4 vCPU-hours."]}}